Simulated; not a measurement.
{"material": "amorphous SiO₂/largely crystalline HfO₂ with an oxide layer of Bi", "family": "dipole layers between amorphous silica and largely crystalline hafnia", "design": {"dopant": "Bi", "codopant": null, "share": 50}, "added_cations_1e14_per_cm2": {"Bi": 7.26}, "method": "Learned potentials made this structure. NEP89 quenched the two films, and PET-MAD relaxed them, and then, with every mass set to 25 u, melted the middle of the stack at 5000 K, held it at 3200 K for 4.5 ps, cooled it to 1400 K in 9 ps and then to 100 K, and relaxed it. r²SCAN at 500 eV (PAW, Γ point, dipole correction) then relaxed it for up to 12 steps, towards 0.12 eV/Å. Atoms tagged 0 stayed where the potentials put them, and those tagged 2 moved as one body. The undoped stacks' and crystalline oxides' values were calculated beforehand in the DFT code, with the same PAW files. A threshold shift is the vacuum step of a blank, which is the same stack with a layer of HfO₂, less this stack's.", "check_against_measurements": "This method missed its check: for six elements, differences between mean shifts were 0.32 V off, where 0.25 was allowed and predicting no change gives 0.44. That supports a large change's direction, and not its size. The other quantities are unchecked. No measured shift was compared for Bi.", "limits": "There is no silicon channel, gate metal or fixed charge, and the layer was put at the interface by hand. The potentials have no explicit long-range electrostatics. PET-MAD's energies favour large dipoles more than r²SCAN's do, so it probably exaggerates differences between layers. The slab's free faces can set its gap. The melt's height is fixed by an assumed volume for each oxide, which the added thickness mostly repeats.", "note": "This is one small glass. Its step scatters from glass to glass by 0.6 to 1.2 V, depending on the layer, so only the mean of many is a prediction. A state's shares are as the DFT code divides it among the atoms, and another division would give other shares.", "zero_of_the_shifts": "The blank only adds HfO₂ to HfO₂, which should shift nothing, yet its vacuum step lies 0.26 ± 0.05 V from that of the stack with no layer, for an unknown cause. So the zero of these shifts is unsure by about that much, and those from the blank were mostly more negative than the measured ones.", "threshold_shift_of_all_cells_V": {"mean": -0.673, "standard_error": 0.064, "cells": 128, "mean_from_the_stack_with_no_layer": -0.408}, "r2SCAN": {"vacuum_step_hafnia_less_silica_eV": -1.165, "slab_gap_eV": 2.963, "highest_filled_state_shares": {"Si": 0.0, "O": 0.83, "Hf": 0.04, "Bi": 0.12}, "lowest_empty_state_shares": {"Si": 0.02, "O": 0.44, "Hf": 0.02, "Bi": 0.52}, "threshold_shift_V": -0.748, "largest_force_left_eV_per_angstrom": 0.083, "dopants": {"Bi": {"effective_coordination_number": 3.6, "oxygen_bond_angstrom": 2.174, "share_of_its_oxygens_on_Si": 0.54, "share_of_its_oxygens_on_Hf": 0.46}}, "Si_O_Si_bridges": 40, "oxygens_on_one_Si": 17, "O_O_bonds": 0}, "structure_from_the_learned_potentials": {"cell_angstrom": [10.5, 10.5, 29.0], "elements": "Si Si O O O O Si Si O Si Si Si O O Si O O O O O Si Si Si O Si Si O O Si Si O Si O O O O O Si Si O O O O O O O O O O O Si O Si O O O Si O O O Si O O O O O O O O Si Si O O O O O O O O Hf Hf O Hf Hf O O Hf O O Hf Hf O O O Hf O O O O O O O Hf O O Hf Hf Hf Hf O O Hf Hf O O O Hf Hf O O O O O O Hf O O Hf Hf O O O O Hf O O Hf O O O Hf O Hf O O O O Bi O Bi Bi O O Bi O Bi O O O Bi Bi Bi O O", "tags": "01010001011101111101010101100000111011110001101110110101101000011001101012222211222222211221121212121111111222211221222111212212121221111122111111111111111111111111", "positions_angstrom": [[0.085, 1.847, 6.137], [1.062, 8.176, 9.182], [5.733, 1.923, 8.799], [8.727, 4.901, 15.63], [9.48, 2.924, 5.505], [9.494, 8.159, 6.076], [8.336, 3.964, 6.132], [1.218, 1.67, 12.637], [6.788, 7.422, 5.847], [4.469, 5.616, 12.889], [6.834, 1.569, 9.919], [7.972, 0.51, 16.277], [6.843, 3.628, 5.558], [2.212, 8.892, 13.199], [2.364, 9.546, 11.737], [4.171, 6.747, 11.752], [2.153, 0.636, 11.822], [10.058, 9.134, 13.65], [8.656, 5.58, 6.028], [6.276, 8.335, 11.606], [0.212, 9.227, 6.428], [9.266, 10.482, 13.378], [4.4, 2.756, 8.404], [3.906, 9.356, 11.324], [8.275, 7.118, 6.508], [8.793, 7.298, 9.619], [1.416, 8.908, 10.584], [4.267, 8.167, 5.065], [3.259, 9.254, 5.815], [3.869, 7.798, 8.184], [1.657, 8.867, 5.704], [5.261, 3.991, 5.819], [10.06, 5.88, 12.928], [7.919, 7.097, 13.307], [7.929, 10.208, 12.497], [4.216, 2.88, 5.194], [1.656, 1.804, 14.188], [2.445, 8.695, 14.789], [6.502, 3.514, 12.466], [3.452, 3.273, 9.61], [1.594, 2.156, 5.587], [10.28, 0.24, 5.94], [2.362, 7.375, 8.612], [4.851, 7.856, 9.448], [10.182, 1.092, 12.601], [8.092, 7.309, 8.129], [8.345, 1.674, 9.346], [3.063, 5.177, 13.548], [6.683, 2.457, 11.266], [3.715, 9.208, 7.386], [8.522, 5.923, 12.34], [8.323, 6.201, 10.725], [5.203, 6.975, 5.744], [7.814, 4.458, 12.597], [8.313, 3.641, 7.713], [8.541, 8.755, 10.298], [7.378, 9.441, 11.19], [0.012, 2.103, 7.738], [10.402, 7.076, 9.44], [4.516, 6.73, 7.184], [3.172, 1.799, 5.864], [5.078, 5.465, 5.119], [3.427, 1.845, 7.475], [1.306, 3.119, 11.982], [10.154, 3.632, 9.674], [3.462, 0.288, 5.308], [4.916, 3.97, 7.431], [4.062, 8.728, 15.092], [6.588, 0.027, 10.303], [9.313, 2.744, 8.606], [4.806, 8.052, 11.043], [0.502, 9.185, 8.046], [8.758, 9.583, 16.504], [4.27, 4.178, 22.122], [1.793, 2.422, 23.88], [4.602, 5.927, 23.934], [9.852, 2.42, 23.934], [1.793, 5.925, 23.88], [10.423, 0.613, 18.27], [9.37, 5.949, 18.709], [3.159, 9.424, 22.407], [7.042, 9.426, 23.878], [5.747, 7.673, 23.508], [0.496, 4.169, 23.509], [4.27, 0.675, 22.123], [1.742, 7.675, 21.921], [0.495, 7.671, 23.508], [5.498, 6.107, 14.013], [8.791, 0.81, 14.715], [0.498, 0.67, 23.51], [8.41, 9.423, 22.407], [5.373, 7.509, 18.091], [2.868, 5.857, 20.29], [9.522, 0.672, 22.122], [4.091, 2.48, 18.646], [6.992, 7.671, 21.921], [5.576, 5.911, 20.038], [1.793, 9.422, 23.88], [0.327, 9.379, 19.996], [7.044, 5.926, 23.881], [8.028, 7.542, 18.308], [2.836, 9.493, 20.164], [6.677, 4.166, 19.861], [6.417, 0.279, 15.795], [5.313, 4.113, 18.23], [1.445, 7.661, 19.795], [1.446, 4.188, 19.816], [3.159, 5.926, 22.407], [5.745, 0.673, 23.509], [4.601, 9.423, 23.934], [7.04, 2.422, 23.879], [1.898, 1.309, 16.161], [9.312, 9.305, 18.48], [9.853, 5.921, 23.932], [1.742, 4.174, 21.924], [0.006, 7.6, 18.214], [8.409, 2.42, 22.408], [8.41, 5.921, 22.406], [4.599, 2.427, 23.935], [7.894, 0.677, 18.095], [2.876, 2.451, 20.28], [8.105, 9.448, 20.178], [9.52, 4.169, 22.123], [0.302, 2.498, 16.454], [3.159, 2.426, 22.407], [6.992, 0.673, 21.922], [0.342, 2.42, 19.989], [5.744, 4.175, 23.51], [9.453, 2.424, 18.45], [6.99, 4.175, 21.924], [8.124, 5.874, 20.302], [1.742, 0.676, 21.922], [9.52, 7.672, 22.12], [6.687, 7.657, 19.779], [1.853, 9.898, 15.694], [4.18, 5.948, 16.381], [6.67, 0.702, 19.763], [2.767, 4.196, 18.255], [4.271, 7.675, 22.12], [9.852, 9.421, 23.933], [1.374, 0.643, 19.812], [0.328, 5.946, 20.137], [4.075, 5.894, 18.586], [5.603, 9.397, 19.892], [6.356, 2.762, 13.937], [5.156, 4.346, 12.14], [8.18, 2.313, 16.412], [4.074, 9.405, 18.33], [7.916, 4.324, 18.209], [5.044, 1.116, 14.503], [2.393, 5.316, 15.493], [8.15, 2.427, 20.116], [5.231, 0.877, 18.31], [9.61, 7.294, 14.581], [3.835, 2.033, 16.023], [1.597, 4.234, 10.285], [5.574, 2.468, 20.156], [2.735, 7.442, 18.3], [10.439, 4.249, 18.342], [9.616, 3.071, 14.792], [5.615, 7.431, 15.618], [6.888, 4.106, 16.306], [1.729, 7.288, 15.176], [2.528, 1.056, 18.14]]}, "structure_after_r2SCAN": {"cell_angstrom": [10.5, 10.5, 29.0], "elements": "Si Si O O O O Si Si O Si Si Si O O Si O O O O O Si Si Si O Si Si O O Si Si O Si O O O O O Si Si O O O O O O O O O O O Si O Si O O O Si O O O Si O O O O O O O O Si Si O O O O O O O O Hf Hf O Hf Hf O O Hf O O Hf Hf O O O Hf O O O O O O O Hf O O Hf Hf Hf Hf O O Hf Hf O O O Hf Hf O O O O O O Hf O O Hf Hf O O O O Hf O O Hf O O O Hf O Hf O O O O Bi O Bi Bi O O Bi O Bi O O O Bi Bi Bi O O", "tags": "01010001011101111101010101100000111011110001101110110101101000011001101012222211222222211221121212121111111222211221222111212212121221111122111111111111111111111111", "positions_angstrom": [[0.085, 1.847, 6.137], [1.053, 8.157, 9.159], [5.733, 1.923, 8.799], [8.722, 4.868, 15.431], [9.48, 2.924, 5.505], [9.494, 8.159, 6.076], [8.336, 3.964, 6.132], [1.202, 1.624, 12.431], [6.788, 7.422, 5.847], [4.495, 5.526, 12.726], [6.846, 1.487, 9.864], [7.942, 0.489, 16.008], [6.843, 3.628, 5.558], [2.159, 9.089, 13.095], [2.388, 9.618, 11.604], [4.138, 6.758, 11.72], [2.201, 0.714, 11.546], [10.009, 9.054, 13.443], [8.656, 5.58, 6.028], [6.285, 8.289, 11.572], [0.212, 9.227, 6.428], [9.276, 10.434, 13.179], [4.4, 2.756, 8.404], [3.936, 9.368, 11.261], [8.275, 7.118, 6.508], [8.813, 7.245, 9.598], [1.41, 8.9, 10.541], [4.267, 8.167, 5.065], [3.259, 9.254, 5.815], [3.869, 7.798, 8.184], [1.657, 8.867, 5.704], [5.261, 3.991, 5.819], [10.071, 5.81, 12.854], [7.904, 6.992, 13.248], [7.884, 10.21, 12.382], [4.216, 2.88, 5.194], [1.622, 1.638, 13.992], [2.436, 8.679, 14.627], [6.5, 3.465, 12.335], [3.442, 3.285, 9.597], [1.594, 2.156, 5.587], [10.28, 0.24, 5.94], [2.362, 7.375, 8.612], [4.873, 7.835, 9.423], [10.2, 0.981, 12.336], [8.092, 7.309, 8.129], [8.357, 1.653, 9.322], [3.099, 4.972, 13.318], [6.684, 2.287, 11.263], [3.715, 9.208, 7.386], [8.534, 5.839, 12.279], [8.324, 6.125, 10.667], [5.203, 6.975, 5.744], [7.856, 4.345, 12.501], [8.313, 3.641, 7.713], [8.589, 8.688, 10.304], [7.374, 9.386, 11.1], [0.012, 2.103, 7.738], [10.419, 7.026, 9.405], [4.516, 6.73, 7.184], [3.172, 1.799, 5.864], [5.078, 5.465, 5.119], [3.427, 1.845, 7.475], [1.229, 3.129, 11.911], [10.145, 3.655, 9.655], [3.462, 0.288, 5.308], [4.916, 3.97, 7.431], [4.064, 8.698, 14.845], [6.61, -0.082, 10.13], [9.313, 2.744, 8.606], [4.809, 8.041, 11.01], [0.502, 9.185, 8.046], [8.711, 9.537, 16.218], [4.173, 4.161, 21.848], [1.697, 2.406, 23.606], [4.506, 5.91, 23.659], [9.756, 2.403, 23.66], [1.697, 5.908, 23.606], [10.368, 0.602, 17.974], [9.307, 5.932, 18.449], [3.063, 9.407, 22.132], [6.946, 9.409, 23.604], [5.651, 7.656, 23.234], [0.399, 4.153, 23.235], [4.173, 0.658, 21.849], [1.645, 7.658, 21.647], [0.398, 7.654, 23.234], [5.499, 5.943, 13.898], [8.859, 0.804, 14.509], [0.402, 0.654, 23.235], [8.314, 9.406, 22.132], [5.322, 7.471, 17.81], [2.782, 5.83, 20.015], [9.426, 0.655, 21.848], [4.037, 2.461, 18.382], [6.896, 7.654, 21.647], [5.492, 5.89, 19.775], [1.697, 9.406, 23.606], [0.237, 9.362, 19.718], [6.947, 5.909, 23.607], [7.958, 7.527, 18.034], [2.75, 9.479, 19.892], [6.602, 4.142, 19.592], [6.405, 0.235, 15.485], [5.261, 4.09, 17.954], [1.364, 7.646, 19.519], [1.381, 4.175, 19.546], [3.062, 5.91, 22.133], [5.648, 0.657, 23.235], [4.505, 9.407, 23.659], [6.943, 2.406, 23.604], [1.821, 1.25, 15.97], [9.24, 9.286, 18.205], [9.756, 5.904, 23.657], [1.646, 4.157, 21.649], [-0.056, 7.579, 17.932], [8.312, 2.404, 22.134], [8.313, 5.905, 22.132], [4.503, 2.41, 23.661], [7.838, 0.629, 17.805], [2.793, 2.453, 20.011], [8.024, 9.441, 19.902], [9.423, 4.153, 21.849], [0.279, 2.514, 16.225], [3.063, 2.409, 22.132], [6.895, 0.656, 21.648], [0.26, 2.403, 19.717], [5.648, 4.158, 23.236], [9.399, 2.429, 18.185], [6.893, 4.158, 21.65], [8.037, 5.862, 20.026], [1.646, 0.659, 21.648], [9.424, 7.656, 21.845], [6.613, 7.632, 19.508], [1.848, 9.799, 15.638], [4.114, 5.926, 16.148], [6.601, 0.68, 19.488], [2.7, 4.18, 17.969], [4.174, 7.659, 21.846], [9.756, 9.404, 23.659], [1.287, 0.624, 19.552], [0.244, 5.939, 19.875], [4.005, 5.869, 18.324], [5.521, 9.367, 19.619], [6.222, 2.795, 13.822], [5.247, 4.366, 11.868], [8.13, 2.294, 16.144], [3.996, 9.39, 18.056], [7.868, 4.287, 17.96], [4.955, 1.093, 14.295], [2.368, 5.24, 15.24], [8.065, 2.394, 19.837], [5.183, 0.86, 18.037], [9.62, 7.278, 14.486], [3.751, 1.998, 15.827], [1.591, 4.26, 10.242], [5.491, 2.45, 19.897], [2.684, 7.43, 18.046], [10.387, 4.244, 18.08], [9.629, 3.08, 14.549], [5.611, 7.401, 15.417], [6.851, 4.086, 16.027], [1.734, 7.232, 14.866], [2.48, 1.029, 17.922]]}, "run_times": ["melt and quench of 2 cells with the learned potential PET-MAD, 64 runs (164 atoms): 2,056 to 6,137 s each on 4 vCPUs (AMD EPYC, Intel Xeon).", "r²SCAN relaxation, 128 runs (164 atoms): 102 to 1,683 s each on 16 vCPUs (AMD EPYC, Intel Xeon).", "HSE06 single point, 4 runs (164 atoms): 392 to 1,036 s each on 16 vCPUs (AMD EPYC, Intel Xeon)."]}